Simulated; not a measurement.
{"formula": "La7SbSe5", "space_group": "Cmcm", "property": "Mössbauer parameters", "of": {"nucleus": "121Sb"}, "method": {"name": "r²SCAN+rVV10", "program": "dft", "known_error": "In our tests its isomer shifts missed 16 measured ones by 0.5 mm/s on average, and its quadrupole couplings missed 83 measured ones of various elements, three of them Sb's, by 10% in the median."}, "notes": ["The parameters are for atoms at rest. Velocities are for the γ ray of 37.13 keV. The coupling is eQVzz, for the ground level's tabulated quadrupole moment Q of −543 mb (Stone, IAEA, INDC(NDS)-0833, 2021).", "The isomer shift is against InSb, from the density at the nucleus by a straight line that is fitted to the measured shifts of 16 sites. In our tests that line put InSb itself at +0.47 mm/s, and not at zero. How well it ranks similar crystals hasn't been tested.", "Spin–orbit coupling is left out, which can move the gradients at and beside Sb. In our tests it moved some heavy elements' by next to nothing, and Bi's in Bi₂Se₃ by over half.", "Where the asymmetry is near 1, the signs and Vzz's axis say little."], "caution": "The crystal's structure or ground state is in some doubt; see the notes after the results.", "structure": {"cell": {"a": 4.32, "b": 14.187, "c": 25.37}, "sites": [["La", "4c", 0, 0.4714, 0.25], ["La", "8f", 0, 0.0948, 0.614], ["La", "8f", 0, 0.1836, 0.1773], ["La", "8f", 0, 0.3629, 0.5363], ["Sb", "4c", 0, 0.8061, 0.25], ["Se", "4a", 0, 0, 0], ["Se", "8f", 0, 0.2743, 0.0713], ["Se", "8f", 0, 0.4533, 0.6417]], "relaxed_in": "r²SCAN+rVV10", "starting_structure": "a calculated one from the Alexandria database"}, "values": {"sites": {"Sb": {"isomer_shift_mm_per_s": 1.25, "quadrupole_coupling_mm_per_s": 4.04, "Vzz_1e21_V_per_m2": -9.22, "asymmetry": 0.89, "Vzz_axis": "along a"}}}, "ground_state": {"method": "r²SCAN+rVV10", "program": "dft", "energy_above_hull_meV_per_atom": 41, "magnetic_order": "none"}, "notes_on_the_results": {"notes": ["By Löwdin's projections, Sb's valence shell holds 1.52 s and 3.82 p electrons, of which the p orbital along the axis of Vzz holds 1.28 electrons, and the two across it 1.27 each on average. These counts move charge from anions to cations, so they compare only between sites with like neighbours, and to about 0.03 electron. In our tests an imbalance of under 0.2 electron followed the gradient poorly. In a few test crystals an s electron was worth about −19 mm/s of shift, and a p electron +1.", "The remaining notes are on the crystal's structure and ground state.", "No moments are counted, by the atomic spheres and the net moment, but the run that gives the ground state's energy is spin-polarised, which the real crystal may not be. Its spin density's absolute value adds up to 0.08 μB per atom. Other results here may be for a state without spin."]}, "run_times": {"this_property": ["r²SCAN+rVV10 single point with electric field gradients, 2 runs (26 atoms): 54 s (80 k-points) and 72 s (160 k-points) on 16 vCPUs (Intel Xeon).", "r²SCAN+rVV10 single point, 2 runs (26 atoms, 160 k-points, spin-polarised): 8.1 to 8.6 min each on 16 vCPUs (Intel Xeon).", "Together these used 5.0 vCPU-hours."]}}